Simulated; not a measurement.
{"film": "amorphous In–Ga–Zn oxide (In:Ga:Zn = 1:3:6)", "defect": "one H in an oxygen vacancy", "method": "Plane-wave PAW DFT in VASP 6.6.1, with the potentials In_d, Ga_d_GW, Zn, O and H, at 450 eV, in a periodic amorphous cell of about 72 metal atoms, made self-consistent at the one k-point (¼, ¼, ¼). Each run begins with a rough one in PBEsol, which in a charged cell gives a BRMIX warning, as it starts from neutral atoms. Every run is a single point at a structure that r²SCAN relaxed in our DFT code, in a cell that a learned potential had quenched. A defect's structure is a minimum from a search about one site. It needn't be the lowest there, nor its charge the stable one. The cell has one defect for about 100 O, and a uniform background cancels any charge. Its O are matched to the perfect film's by the least movement, which also names any vacant site, and a distance from the defect is from the nearest of that site and its H. r²SCAN and LAK are meta-GGAs, and HSE06 is a screened hybrid. A quadrupole coupling, as NMR sees it, is C_Q = eQV_zz/h, where V_zz is the largest principal value in size of the electric field gradient at the nucleus, with the atoms at rest and no spin. η is that tensor's asymmetry, from 0 to 1, and near 1 the sign of C_Q means little. Q is 2.85783 for ²H, −25.58 for ¹⁷O, 772 for ¹¹⁵In, 107 for ⁷¹Ga and 122 for ⁶⁷Zn, in mb (Pyykkö, Mol. Phys. 116, 1328, 2018), the last good to 8%. The cores are frozen, so their polarisation is left out. The atoms described are any H, any hydroxyl's O, the nearest metal to any H on metal and, where electrons are trapped, the nearby metal or pair of metals whose spheres gain most s electrons in r²SCAN. Beside an H, those must also match the metals that hold the electrons in our DFT code. If that leaves no O or no metal, the most changed one is added, which is that within 4 Å whose 1s level the defect moves most, up or down. In, Ga and Zn count as bonded to O within 2.65, 2.35 and 2.5 Å, and to H within 2.45, 2.2 and 2.25, and H to O within 1.3.", "film's_making": "The film is modelled by 8 cubic, periodic and stoichiometric cells of 154 atoms, with no surface and no hydrogen of their own. A learned potential cooled each from a melt, at 10 K/ps from 1,900 to 700 K, at no pressure. r²SCAN relaxed the cells to zero pressure, though a cube keeps a shear stress of about 1 GPa, and aged them: it put a vacancy (neutral, and +2) or a proton at each O, or a hydride beside each metal atom, relaxed, undid that and relaxed again, and kept any form that was over 0.04 eV lower with no O–O or metal–metal bond. A wider search can still find lower ones. A sputtered or ALD film isn't made so, and its structure may differ.", "known_errors": "Against PySCF's r²SCAN with all electrons in 11 small molecules, the gradients at In, Ga and Zn were on average 10 to 12% too small with the usual potentials, and 2 to 4% with semicore ones, which free the next s and p shells. With either they were about 4% too small at O, and 3% too large at H. In four cells of amorphous InGaZnO₄, semicore potentials raised In's by 10%, Ga's by 9% and Zn's by 4%. No value here is corrected for that. In five defects' cells with the usual potentials, a cutoff of 600 eV or four k-points moved an element's in r²SCAN by under 1% on average. No larger cell was tried, and no second code has repeated a film.", "lab_check": "Against seven measured couplings of Zn, Ga and O in crystalline oxides and hydroxides, r²SCAN's median miss was 20%, which misses our bar of 15%, LAK's 20% and HSE06's 18%. r²SCAN's were 20 to 26% too small at three Ga, 43% at the one Zn, and up to 17% too large at three O. With semicore potentials, which we tried afterwards, its median miss was 18%. We found none at In or H, or in a film.", "series": "Quadrupole couplings: single H atoms in oxygen vacancies in amorphous In–Ga–Zn oxide (In:Ga:Zn = 1:3:6)", "cell": {"name": "cell 7, site 73", "atoms_with_no_defect": "In7 Ga21 Zn42 O84", "side_Å": 12.59, "film's_density_g/cm³": 5.44}, "charge": "+1", "hydrogen_is": "H on metal", "metals_about_the_vacant_site_in_the_perfect_film": "Zn4", "atoms_within_4_Å_of_the_defect_or_described_below,_by_their_numbers_in_this_cell,_xyz_in_Å": "the vacant site: 0.17 0.63 -0.34; H 153: 0.00 0.00 0.00; Zn 38: 0.70 0.20 1.49; Zn 66: 0.85 -1.19 -0.82; O 138: 2.16 1.63 1.21; O 113: -2.04 -1.13 -1.50; Zn 56: 2.09 2.75 -0.41; Zn 64: -2.65 0.66 -1.01; O 119: 2.69 -0.69 -1.06; O 117: -0.46 0.68 2.90; O 126: 0.76 -2.92 0.12; O 110: -2.44 1.80 0.66; O 135: 2.18 -1.14 1.93; Zn 36: 3.23 0.08 0.61; O 125: -0.30 1.46 -3.48; Ga 18: -2.20 0.95 2.30; O 107: 0.54 -2.25 -2.43; O 70: 2.31 2.32 -2.36; Zn 46: 3.10 0.46 -2.48; Ga 10: -1.23 -2.12 -2.84; O 95: -2.69 2.22 -2.17; O 86: 1.17 4.19 0.39; O 121: -0.72 -2.58 2.65; Ga 20: 2.12 -2.92 1.34; Ga 14: -1.29 2.96 -3.18", "nuclei": [{"nucleus": "²H of atom 153", "is": "an H on metal", "neighbours_(and_how_many_O_each_metal_has)": "Zn at 1.66 Å (3 O), Zn at 1.68 Å (3 O); nearest O at 2.78 and 2.96 Å", "C_Q_MHz": {"r²SCAN": 0.048, "LAK": 0.05, "HSE06": 0.05}, "η": {"r²SCAN": 0.89, "LAK": 0.88, "HSE06": 0.89}}, {"nucleus": "¹⁷O of atom 138", "is": "the most changed O within 4 Å", "neighbours_(and_how_many_O_each_metal_has)": "Ga at 1.90 Å (4 O), Zn at 1.97 Å (4 O), Zn at 1.98 Å (4 O), Zn at 2.06 Å (3 O)", "from_the_defect_Å": 2.71, "in_the_perfect_film": "Ga at 1.87 Å (4 O), Zn at 1.96 Å (4 O), Zn at 2.03 Å (4 O), Zn at 2.04 Å (4 O)", "moved_from_there_Å": 0.08, "in_the_perfect_film_in_r²SCAN": {"C_Q_MHz": -3.21, "η": 0.36}, "C_Q_MHz": {"r²SCAN": -2.75, "LAK": -2.64, "HSE06": -2.83}, "η": {"r²SCAN": 0.75, "LAK": 0.71, "HSE06": 0.75}}, {"nucleus": "⁶⁷Zn of atom 38", "is": "the nearest metal to an H on metal", "neighbours": "O at 1.89, 2.04 and 2.06 Å; H at 1.66 Å; nearest metal Zn at 2.68 Å", "from_the_defect_Å": 1.66, "in_the_perfect_film": "O at 1.90, 1.98, 2.03 and 2.04 Å; nearest metal Zn at 2.69 Å", "moved_from_there_Å": 0.11, "in_the_perfect_film_in_r²SCAN": {"C_Q_MHz": 19.7, "η": 0.8}, "C_Q_MHz": {"r²SCAN": 17.6, "LAK": 17.9, "HSE06": 18.4}, "η": {"r²SCAN": 0.97, "LAK": 0.95, "HSE06": 0.96}}], "other_atoms_within_4_Å": {"columns": "the atom (and its neighbours), its distance from the defect in Å, C_Q in MHz in the perfect film in r²SCAN, the same here in r²SCAN, LAK and HSE06, and η here in r²SCAN", "rows": ["Zn 66 (3 O and 1 H, was 4 O) 1.68 16.0 19.6 19.9 20.1 0.25", "O 113 (Ga2Zn) 2.78 5.74 5.02 4.69 5.23 0.47", "Zn 56 (4 O) 2.86 24.9 28.0 28.5 28.7 0.47", "Zn 64 (4 O) 2.90 23.8 23.9 24.3 24.4 0.94", "O 119 (Zn3) 2.93 -2.09 2.47 2.22 2.59 0.80", "O 117 (GaZn2, was GaZn3) 3.02 2.45 3.42 3.16 3.59 0.28", "O 126 (Ga2Zn) 3.02 5.37 5.11 4.76 5.28 0.97", "O 110 (Ga2Zn) 3.03 5.60 5.78 5.35 5.99 0.25", "O 135 (GaZn3) 3.12 -1.85 -1.96 -1.88 -2.06 0.56", "Zn 36 (4 O) 3.24 25.2 21.7 22.0 22.2 0.32", "O 125 (GaZn2) 3.29 3.16 3.28 3.02 3.39 0.22", "Ga 18 (4 O) 3.32 16.8 17.8 17.7 18.3 0.21", "O 107 (GaZn2) 3.35 -3.05 2.50 -2.36 2.63 0.99", "O 70 (GaZn3) 3.39 2.48 3.11 2.98 3.19 0.42", "Zn 46 (4 O) 3.63 -25.3 -24.4 -24.6 -25.4 0.72", "Ga 10 (4 O) 3.75 18.3 18.6 18.5 19.2 0.60", "O 95 (Ga2Zn) 3.75 5.18 5.17 4.81 5.40 0.30", "O 86 (InZn2) 3.76 5.52 5.10 4.68 5.31 0.14", "O 121 (GaZn2) 3.77 5.05 5.04 4.72 5.20 0.51", "Ga 20 (4 O) 3.86 -16.6 -15.5 -15.4 -16.1 0.69", "Ga 14 (4 O) 3.96 10.8 9.9 9.8 10.2 0.90"]}, "run_times": ["r²SCAN ground state, with core levels and field gradients, in VASP, 2 runs (154 atoms): 504 to 577 s each on 16 vCPUs (AMD EPYC).", "LAK ground state, with core levels and field gradients, in VASP (154 atoms): 726 s on 16 vCPUs (AMD EPYC).", "HSE06 ground state, with core levels and field gradients, in VASP (154 atoms): 3,039 s on 16 vCPUs (AMD EPYC)."]}